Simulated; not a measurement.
{"formula": "Zr2MoRh", "space_group": "Fm-3m", "property": "optical response and colour of a metal", "method": {"name": "r²SCAN", "program": "dft", "known_error": "In our tests on 21 metals, its reflectance near 633 nm missed the measured one by 4 percentage points in the median, but by 19 to 28 in copper, TiN and AuAl₂, and in an earlier test by 38 in VN."}, "notes": ["The spectrum is that of independent particles, without local fields or spin–orbit coupling. The free electrons' damping isn't calculated, but taken as 0.1 eV. The transitions between bands are smeared by 0.1 eV, and their lifetimes, which would smooth peaks and dips, are left out.", "A reflectance is a flat surface's at normal incidence, and the colour is that of its mirror reflection in daylight. They and ε are means over polarisations. The film is free-standing and has that mean ε, and the sunlight is AM1.5G. The sphere is far smaller than the wavelength, and a value for a range is a mean over photon energy. The dip is the lowest clear local minimum from 390 to 750 nm, and its place is only rough.", "The lowest plasmon is taken as the first energy at which ε₁ rises through zero with an ε₂ under 2, or under 5 if that zero is sharp. The strongest peak of energy loss can lie far higher. Over 8 eV ε₁ often grazes zero, so the plasmon can be many eV wide, and another zero could have counted. Its energy hasn't been tested against measurement."], "structure": {"cell": {"a": 6.586}, "sites": [["Zr", "8c", 0.25, 0.25, 0.25], ["Mo", "4a", 0, 0, 0], ["Rh", "4b", 0.5, 0.5, 0.5]], "relaxed_in": "r²SCAN", "starting_structure": "a calculated one from the Alexandria database"}, "values": {"unscreened_plasma_energy_of_free_electrons_eV": 5.28, "lowest_plasmon_eV": 11.38, "interband_onset_eV": null, "reflectance_percent": {"450 nm": 54, "550 nm": 51, "633 nm": 59, "650 nm": 59}, "permittivity_at_633_nm": {"ε1": -2.6, "ε2": 25}, "dip_in_reflectance": {"wavelength_nm": 520, "reflectance_percent": 49}, "interband_ε2": {"0.5 eV": 53, "0.75 eV": 41, "1 eV": 36, "1.25 eV": 34, "1.5 eV": 39, "2 eV": 23, "3 eV": 27, "5 eV": 12}, "plasmonic_quality_−ε1/ε2_at_633_nm": 0.1, "colour_CIELAB": {"L*": 78, "a*": 7, "b*": -2, "C*": 7}, "sunlight_absorbed_by_an_opaque_piece_percent": 39, "daylight_through_a_10_nm_film_percent": 22, "absorption_of_a_small_sphere_in_water_um2_per_um3": {"400 to 700 nm": 10, "700 to 1350 nm": 3.9}, "mean_interband_ε2_from_800_to_2500_nm": 39}, "ground_state": {"method": "r²SCAN", "program": "dft", "energy_above_hull_meV_per_atom": 40, "magnetic_order": "none"}, "notes_on_the_results": {"notes": ["The mean ε₁ first rises through zero at 1.12 eV, but with an ε₂ of 36 that is too damped to count as a plasmon. The lowest zero that is sharp, or has little loss, is the plasmon at 11.38 eV.", "Up to 8 eV, the mean ε₂ of the transitions between bands has a local peak of 28 at 2.9 eV. It is already over 1 at 0.3 eV, the lowest energy that is looked at, so no onset is given. A clear window, in which it stays under 1 just above the plasmon, is looked for only where the plasmon lies under 5 eV.", "Between 0.5 and 5 eV, a small sphere of it in water absorbs with its most prominent peak at 2.24 eV, where its cross-section for each volume is 12 μm² per μm³ and ε is 1.6 + 19i. By 5 eV that cross-section has risen further, to 42. The sphere's plasmon needs ε₁ near −3.5 and a small ε₂."]}, "run_times": {"this_property": ["r²SCAN single point with independent-particle optics (4 atoms, 1,024 k-points, 70 bands, k·p interpolation between the k-points): 36 s on 4 vCPUs (AMD EPYC)."]}}